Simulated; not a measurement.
{"formula": "La3Au3Zn8", "space_group": "C2/m", "property": "plasma frequency and Fermi velocity", "method": {"name": "r²SCAN", "program": "The DFT code and BoltzTraP2 26.3.1", "known_error": "In our tests on 28 metals, its plasma frequencies missed the measured ones by 13% in the median and were mostly too high, most of all in the magnets Fe and FeSn, at 1.7 and 2.6 times the measured."}, "notes": ["BoltzTraP2 interpolated the bands from 13673 irreducible k-points. The sums over the Fermi surface are at 300 K, without spin–orbit coupling. The plasma frequency is Drude's, unscreened. All electrons are taken to have one mean free path λ, which isn't calculated. Correlations that make electrons heavier are left out."], "values": {"plasma_frequency_eV": 3.4, "rms_fermi_velocity_1e5_m_per_s": 4.18, "resistivity_times_mean_free_path_1e-16_ohm_m2": 19.6, "lowest_plasma_frequency_eV": 2.53, "highest_plasma_frequency_eV": 4.14, "resistivity_times_mean_free_path_along_best_axis_1e-16_ohm_m2": 14.1, "resistivity_times_mean_free_path_along_worst_axis_1e-16_ohm_m2": 32.1}, "structure": {"cell": {"a": 16.018, "b": 4.49, "c": 9.186, "beta": 123.43}, "sites": [["La", "2a", 0, 0, 0], ["La", "4i", 0.296, 0, 0.3029], ["Au", "2c", 0, 0, 0.5], ["Au", "4i", 0.3443, 0, 0.9849], ["Zn", "4i", 0.1341, 0, 0.4147], ["Zn", "4i", 0.1369, 0, 0.846], ["Zn", "4i", 0.3396, 0, 0.692], ["Zn", "4i", 0.4992, 0, 0.6847]], "relaxed_in": "r²SCAN", "starting_structure": "a calculated one from the Alexandria database"}, "ground_state": {"method": "r²SCAN", "program": "dft", "energy_above_hull_meV_per_atom": 14, "magnetic_order": "none"}, "notes_on_the_results": {"notes": ["The plasma frequency is 4.14 eV along b, 3.33 at 18° from the normal to the bc plane and 2.53 at 18° from c, with a root mean square of 3.40. On their own k-mesh, these sums have 0.50 states per eV and atom at the Fermi level.", "The resistivity times λ is 14.1 × 10⁻¹⁶ Ω m² along b, 19.7 at 18° from the normal to the bc plane and 32.1 at 18° from c, with a harmonic mean of 19.6."]}, "run_times": {"this_property": ["r²SCAN single point with band energies, 24 runs (14 atoms, 189 k-points): from 16 s (bands at 85 k-points) to 83 s (bands at 1,368 k-points) on 16 vCPUs (AMD EPYC), summing to 24 min.", "BoltzTraP2, band interpolation and Boltzmann transport, 4 runs (14 atoms, 7 bands): from 3 s (85 irreducible k-points) to 12 s (1,566 irreducible k-points) on 4 vCPUs (AMD EPYC), summing to 22 s.", "BoltzTraP2, band interpolation and Boltzmann transport, 2 runs (14 atoms, 7 bands): 44 s (4,591 irreducible k-points) and 11 min (13,673 irreducible k-points) on 32 vCPUs.", "Together these used 13 vCPU-hours."]}}